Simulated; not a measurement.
{"formula": "YNi2Ga3", "space_group": "P6/mmm", "property": "orbital make-up of the electronic states", "method": {"name": "r²SCAN, with Löwdin's projections of the states", "program": "our DFT code", "known_error": "In our tests on 61 crystals, our DFT code and VASP agreed within 0.05 eV on a centre and 1 point on a share nine times in ten, but another choice of orbitals often changes a share by 10 to 60% of itself, and typically moves a centre by 0.1 eV, or by 0.3 for an early metal's d and 0.7 for a metal's p."}, "notes": ["Our DFT code projects the states on free atoms' orbitals, made orthogonal by Löwdin's method, and our own script averages over energy, so counts and shares are approximate.", "A shell's centre is the mean energy of the middle 80% of its filled states, over all its element's atoms, and its marks are the means around their 10% and 90% points. Its count includes its share of the bonds, so a formally empty shell has one too.", "Energies are from the Fermi level, and states are counted down to −12 eV, or −17 for Y 4d, Ga 4s and Ga 4p. A shell may have gaps between its marks, so its centre is a mean and needn't be a level. Weight in a distant band can pull a mark far out, and the centre too.", "Densities of states are of both spins, and are converged to about 5%, except beside narrow peaks and in dips. Those at the Fermi level are averaged over about 0.1 eV, so beside a steep edge they take in its tail.", "The rest of the states lies in shells that aren't named, such as most elements' outer s, or in no orbital, as between the atoms. Most metals' empty p shells aren't projected on, so their neighbours' counts and shares take in part of that weight.", "The d shell of Y is wide enough to take in part of the neighbours' states, so its weight in the filled states and at the Fermi level can be too high."], "structure": {"cell": {"a": 8.934, "c": 4.024}, "sites": [["Y", "1a", 0, 0, 0], ["Y", "2d", "1/3", "2/3", 0.5], ["Ni", "6l", 0.1827, 0.3654, 0], ["Ga", "3f", 0.5, 0, 0], ["Ga", "6k", 0.2921, 0, 0.5]], "relaxed_in": "r²SCAN", "starting_structure": "a calculated one from the Open Quantum Materials Database"}, "values": {"filled_shells": {"Y 4d": {"electrons_per_atom": 2.1, "centre_eV": -2.77, "lower_mark_eV": -7.5, "upper_mark_eV": -0.4}, "Ni 3d": {"electrons_per_atom": 8.9, "centre_eV": -2.21, "lower_mark_eV": -3.5, "upper_mark_eV": -1.1}, "Ga 4s": {"electrons_per_atom": 1.0, "centre_eV": -7.42, "lower_mark_eV": -10.3, "upper_mark_eV": -3.2}, "Ga 4p": {"electrons_per_atom": 2.4, "centre_eV": -3.83, "lower_mark_eV": -8.2, "upper_mark_eV": -0.9}}, "states_at_the_fermi_level_per_eV_per_atom": 0.38, "mean_states_per_eV_per_atom_in_ranges_from_the_fermi_level": {"−1.5 to 0 eV": 0.58, "−0.3 to 0 eV": 0.32, "0 to 0.3 eV": 0.52, "0 to 1.5 eV": 0.39}, "shares_at_the_fermi_level_percent": {"Ni 3d": 35, "Ga 4p": 26, "Y 4d": 25, "Ga 4s": 7, "the rest": 7}, "states_at_the_fermi_level_per_eV_per_atom_of_its_element": {"Y 4d": 0.56, "Ni 3d": 0.4, "Ga 4s": 0.05, "Ga 4p": 0.2}}, "ground_state": {"method": "r²SCAN", "program": "our DFT code", "energy_above_hull_meV_per_atom": 8, "magnetic_order": "none"}, "notes_on_the_results": {"notes": ["Within 1.5 eV of the Fermi level the density of states, per eV and atom and averaged over about 0.1 eV, is highest (0.92) at the lower end of that range. Within 1.5 eV of the Fermi level it is lowest (0.26) at +1.45 eV."]}, "run_times": {"this_property": ["Our DFT code, r²SCAN single point with density of states (18 atoms, 225 k-points, 1,296-point k-mesh for the density of states): 26 s on 16 vCPUs (AMD EPYC)."]}}